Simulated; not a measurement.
{"material": "amorphous Mg₃₈Si₃₄Al₁₄La₁₄ oxide", "family": "silicate, aluminate and oxynitride glasses", "design": {"Al": 14, "Mg": 38, "Sr": 0, "La": 14, "Y": 0, "Sc": 0, "Ta": 0, "Ti": 0, "nitrogen": 0}, "nominal_atomic_percent": {"Mg": 15.32, "Si": 13.71, "Al": 5.64, "La": 5.64, "O": 59.68}, "method": "A learned potential (a NEP fitted to r²SCAN) cooled 16 melts of about 400 atoms from 3692 K at 7 K/ps in LAMMPS. Anions were kept from pairing in the melts, and any percentage of N in the name is of the anions. The densities and neighbours are the potential's, at 300 K, over the 16 that stayed amorphous. The mean coordination counts the anions around a cation, which lie within 2.4 Å of Al, 3.2 Å of La, 2.7 Å of Mg and 2.1 Å of Si. The neighbours are counted in the same way. The rest are means over small cells, which the potential quenched faster. r²SCAN in the DFT code relaxed the atoms without spin, in a cell whose volume the potential had set, and HSE06 was run on the result. A gap lies between a cell's highest filled and lowest empty levels at Γ, so tail and defect states count. The formation energy is from the elements' crystals and O₂ and N₂ molecules, with no correction. The quench is many orders of magnitude faster than any real melt's, and the glass has no hydrogen or pores, so a deposited film may be denser or lighter. This composition may crystallise or unmix when it is really melted.", "check_against_measurements": {"summary": "This method's density was compared with 56 measurements on bulk silicate, aluminate and oxynitride glasses, of which 23 were new after the potential's last refit. It was 4% low on average and 11% low at worst, in the only glass with Ta, and a change between two glasses was off by 3.7% (root mean square). Only one glass had Ti, and every one with nitrogen also had Mg, Sr, Sc, Y or La. The number density is the same quantity over the known mean mass, so it has the same errors. No deposited film was compared, and nor was any gap, formation energy or coordination number.", "properties": {"density": {"bar": "met", "least_change_taken_as_resolved": "8%"}, "number density": {"bar": "met", "least_change_taken_as_resolved": "8%"}}}, "density_g_per_cm3": {"mean": 3.4, "standard_error": 0.012}, "atoms_per_nm3": {"mean": 77.313, "standard_error": 0.219}, "mean_coordination": {"mean": 4.831, "standard_error": 0.015}, "formation_energy_ev_per_atom": {"mean": -3.093, "standard_error": 0.006}, "r2scan_gap_ev": {"mean": 4.339, "standard_error": 0.059}, "hse06_gap_ev": {"mean": 5.453, "standard_error": 0.071}, "each_glass_density_g_per_cm3": [3.39, 3.376, 3.385, 3.477, 3.357, 3.468, 3.383, 3.337, 3.361, 3.347, 3.476, 3.398, 3.435, 3.447, 3.35, 3.408], "neighbours": {"Al": {"O": {"number": 4.155, "distance_angstrom": 1.788}}, "La": {"O": {"number": 7.38, "distance_angstrom": 2.586}}, "Mg": {"O": {"number": 4.885, "distance_angstrom": 2.087}}, "Si": {"O": {"number": 4.001, "distance_angstrom": 1.637}}}, "small_cells": {"asked": 6, "relaxed": 6, "with_hse06": 6, "whose_relaxation_ended_early": 0, "with_crystalline_order": 0}, "run_times": ["a learned potential's quench at 7 K/ps in LAMMPS, 4 melts to a run, 4 runs (399 to 404 atoms): 2,937 to 3,456 s each on 4 vCPUs (AMD EPYC).", "a learned potential's quench of 6 small cells in LAMMPS (82 atoms): 205 s on 4 vCPUs (AMD EPYC).", "r²SCAN relaxation, 6 runs (77 to 82 atoms): 44 to 59 s each on 16 vCPUs (Intel Xeon).", "r²SCAN single point, 6 runs (77 to 82 atoms): 8 to 14 s each on 16 vCPUs (Intel Xeon).", "HSE06 single point, 6 runs (77 to 82 atoms): 23 to 39 s each on 16 vCPUs (Intel Xeon)."]}